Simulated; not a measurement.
{"formula": "KGeBrF2", "space_group": "P2_1/m", "property": "spin–orbit splittings at the band edges", "method": {"name": "r²SCAN with spin–orbit coupling", "program": "dft", "known_error": "In our tests on 11 semiconductors with no atom heavier than tellurium, r²SCAN's split-off energies were typically 5% under the measured ones (in Carrier and Wei, arXiv:cond-mat/0403409), while its gaps are usually too narrow, and its spin splittings have had only one test against measurement (Sakano et al., arXiv:1205.3005)."}, "notes": ["The bands, and so the gap, were made self-consistent with spin–orbit coupling, with no atom moved.", "The crystal has an inversion, which with time reversal keeps every level twofold, so no band's spins are split.", "Coordinates of k are in the reciprocal axes of the conventional cell.", "The remaining notes are on the crystal's structure and ground state.", "The gap of a halide in r²SCAN+rVV10 is typically 25 to 35% too narrow, by our tests."], "values": {"r²SCAN_gap_without_the_coupling_eV": 3.95, "r²SCAN_gap_with_the_coupling_eV": 3.93, "valence_top_at": "near k = (0.48, 0.48, 0)", "conduction_bottom_at": "zone-boundary point k = (0.5, 0, −0.5)", "valence_spin_splitting_meV": 0, "valence_spin_splitting_coefficient_α_eV_Å": 0, "conduction_spin_splitting_meV": 0, "conduction_spin_splitting_coefficient_α_eV_Å": 0}, "structure": {"cell": {"a": 5.824, "b": 6.087, "c": 6.954, "beta": 109.64}, "sites": [["K", "2e", 0.1192, 0.25, 0.3334], ["Ge", "2e", 0.3498, 0.25, 0.8841], ["Br", "2e", 0.7651, 0.25, 0.8232], ["F", "4f", 0.2347, 0.0363, 0.6911]], "relaxed_in": "r²SCAN+rVV10", "starting_structure": "a calculated one, made by putting other elements into a structure from the Materials Project or the Crystallography Open Database and relaxing it with the learned potential PET-OMat"}, "ground_state": {"method": "r²SCAN+rVV10", "program": "dft", "energy_above_hull_meV_per_atom": 69, "magnetic_order": "none"}, "notes_on_the_results": {"notes": ["Without the coupling, neither edge is a threefold level that lies clear of the other bands, so no split-off energy is given."]}, "run_times": {"this_property": ["r²SCAN single point, 2 runs (10 atoms): 15 s (160 k-points) and 16 s (48 k-points) on 4 vCPUs (Intel Xeon).", "r²SCAN single point with band energies (10 atoms, 48 k-points, bands at 114 k-points): 16 s on 16 vCPUs (AMD EPYC).", "r²SCAN single point with band energies, 2 runs (10 atoms, 48 k-points): 21 s (bands at 37 k-points) and 23 s (bands at 59 k-points) on 4 vCPUs (Intel Xeon).", "r²SCAN+SOC single point with band energies (10 atoms, 48 k-points, with a search for the band edges over many further k-points): 13 s on 16 vCPUs (Intel Xeon).", "Together these used 13 vCPU-minutes."]}}